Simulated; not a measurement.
{"formula": "RbCeIn2Br6", "space_group": "R3", "property": "effective masses", "method": {"name": "r²SCAN+U without spin–orbit coupling or phonons, as the bare bands' conductivity masses, averaged over each edge's carriers at 300 K", "program": "The DFT code and BoltzTraP2 26.3.1"}, "notes": ["A carrier's mass is the harmonic mean over directions.", "The distance to the next band is the least at one k-point, among the states within 0.1 eV of the edge.", "A density-of-states mass is that of one band with both spins which would hold as many carriers.", "Spin–orbit coupling on its heavy atoms can change the masses markedly.", "The moments are held in their order, which a real crystal may have lost at 300 K. Another order, even of nearly the same energy, can halve or double a heavy mass.", "Values are capped at 50 mₑ. A heavier mass is only rough, and the interpolation's noise can make it far too light.", "These masses can depend strongly on the U, and with the same U two codes differed by a quarter in one of our tests. Real carriers in such a crystal may hop as small polarons, which are left out.", "Coordinates of k are in the reciprocal axes of the conventional cell.", "The remaining notes are on the crystal's structure and ground state.", "In our tests on UO₂, CeO₂ and CeF₃, the gap in r²SCAN+U was about 1 to 3 eV too narrow (against the measured gaps in Chen and Kaltsoyannis, J. Phys. Chem. C 126, 11426, 2022; Lukens et al., Chemical Science, 2023; and Itoh et al., Journal of Luminescence, 2009).", "r²SCAN+U can choose the wrong magnetic order, or give one to a crystal that really has none."], "caution": "Some of these results are doubtful; see the notes after them.", "structure": {"cell": {"a": 8.318, "c": 20.587}, "sites": [["Rb", "3a", 0, 0, 0], ["Ce", "3a", 0, 0, 0.4852], ["In", "3a", 0, 0, 0.2792], ["In", "3a", 0, 0, 0.7903], ["Br", "9b", 0.0122, 0.7371, 0.3917], ["Br", "9b", 0.0091, 0.3937, 0.2234]], "relaxed_in": "r²SCAN+U (U = 1 eV on Ce)", "starting_structure": "a calculated one from the Alexandria database"}, "values": {"electron_mass_mₑ": "over 50", "electron_masses_by_direction_mₑ": {"in the ab plane": "over 50", "along c": "over 50"}, "electron_density_of_states_mass_mₑ": 36, "effective_density_of_conduction_states_at_300_K_per_cm3": 5.3e+21, "conduction_bottom_at": "zone-boundary point k = (0.5, 0, 0.5)", "distance_to_the_next_conduction_band_of_its_spin_eV": 0.0, "distance_to_the_conduction_bottom_of_the_other_spin_eV": 0.85, "hole_mass_mₑ": "over 50", "hole_masses_by_direction_mₑ": {"in the ab plane": "over 50", "along c": "over 50"}, "hole_density_of_states_mass_mₑ": 18, "effective_density_of_valence_states_at_300_K_per_cm3": 2e+21, "valence_top_at": "zone-boundary point k = (0, 0, 1.5)", "distance_to_the_next_valence_band_of_its_spin_eV": 0.13, "distance_to_the_valence_top_of_the_other_spin_eV": 0.13}, "ground_state": {"method": "r²SCAN+U", "program": "dft", "energy_above_hull_meV_per_atom": 48, "magnetic_order": "ferromagnetic", "kind_of_order_is_decided_in_this_method": false}, "notes_on_the_results": {"notes": ["The conduction band comes within 0.02 eV of its bottom at the zone-boundary point k = (0, 0, 1.5) too.", "Electrons, whose edge lies at the zone-boundary point k = (0.5, 0, 0.5): 1400 mₑ in the ab plane and 1200 along c, with a harmonic mean of 1300. Their band comes within 0.02 eV of that edge at the zone-boundary point k = (0, 0, 1.5), where the gap counts as direct. Their density-of-states mass, that of one band with both spins which would hold as many carriers as all their valleys do, is 35.7 mₑ. At the edge's own wavevector, the next band of its spin lies 0.01 eV higher. Among the states within 0.1 eV of the edge, that vertical distance falls to zero. The other spin's edge lies about 0.85 eV higher.", "Holes, whose edge lies at the zone-boundary point k = (0, 0, 1.5): 1500 mₑ in the ab plane and 7900 along c, with a harmonic mean of 2100. Their density-of-states mass, that of one band with both spins which would hold as many carriers as all their valleys do, is 18.3 mₑ. At the edge's own wavevector, the next band of its spin lies 0.39 eV lower. Among the states within 0.1 eV of the edge, that vertical distance falls to about 0.13 eV. The other spin's edge lies about 0.13 eV lower.", "HSE06 puts the valence top at Γ, so the holes' masses may differ from these.", "The gap of these bands, 2.14 eV, is well under HSE06's, 3.82, so their edges may be other states than the real ones, or have other shapes.", "The conduction band may be cerium's 4f, which r²SCAN misplaces.", "A check of the slopes at some points suggests that the interpolation makes the electrons about 8% too heavy.", "The remaining notes are on the crystal's structure and ground state.", "The magnetic order is undecided, since the lowest states are too close to rank with confidence. The spins lie 8.3 Å or more apart and hardly couple, so they would be paramagnetic at all but the lowest temperatures."], "on_the_method": {"known_error": "We have no test on magnets or on bands as narrow as its electrons' and holes', whose masses depend strongly on the functional and the U, and whose real carriers often hop as small polarons."}}, "run_times": {"this_property": ["r²SCAN+U single point with band energies, 5 runs (10 atoms, 128 k-points, spin-polarised): from 42 s (bands at 1 k-point) to 3.0 min (bands at 320 k-points) on 16 vCPUs (Intel Xeon), summing to 8.7 min.", "BoltzTraP2, band interpolation and Boltzmann transport (10 atoms, 6 bands, 61 irreducible k-points): 2 s on 4 vCPUs (AMD EPYC).", "Together these used 2.3 vCPU-hours."]}}